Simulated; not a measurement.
{"formula": "Sr6Ni5O15", "space_group": "R32", "property": "phonon spectrum", "method": {"name": "harmonic phonons by finite displacements in r²SCAN+U", "program": "The DFT code for the forces and phonopy 4.13 for the interpolation, with our own scripts for the force constants and sums", "known_error": "In our tests of r²SCAN on magnetic insulators, mostly with a U, the highest optical frequency at Γ, without any longitudinal shift, was typically 1% from the measured one and at worst 35% (17 crystals), and the entropy, which lacks the spins' part, up to 22% too low (4)."}, "notes": ["The force constants are from frozen waves at 4 distinct wavevectors, on a superlattice that is at least 13 Å across.", "The LO–TO splitting is from Born charges and ε∞ found by perturbation theory with PBEsol+U, on the crystal as relaxed in PBEsol+U, with a U of 6.2 eV on Ni, so the longitudinal modes and the highest frequency are less sure than the rest.", "The optical frequencies at Γ are without the shift of the longitudinal modes.", "The sums over the modes are given whether or not the crystal survives to each temperature, and leave out anharmonicity, thermal expansion and the spins' part.", "An instability between the calculated wavevectors could be missed, as could a weak one to a uniform strain.", "The Debye temperature is that of a Debye spectrum with the same mean frequency, and can lie far from the usual one, which rests on the sound waves.", "The dispersion's lines are in the reciprocal axes of the conventional cell, and run from Γ up to the wave that doubles the primitive cell. A point with * is interpolated, which is least sure for the lowest branches, and can make a real mode imaginary. At ζ = 0 the longitudinal modes have their shift for that direction.", "Wavevectors q are in the reciprocal axes of the conventional cell.", "The remaining notes are on the crystal's structure and ground state.", "In our tests on oxides of divalent Mn or Ni, the gap in r²SCAN with a U was mostly too narrow, by up to 1.8 eV.", "r²SCAN+U can choose the wrong magnetic order, or give one to a crystal that really has none."], "caution": "The crystal's structure or ground state is in some doubt; see the notes after the results.", "structure": {"cell": {"a": 9.435, "c": 12.535}, "sites": [["Sr", "9d", 0.3534, 0, 0], ["Sr", "9e", 0.6648, 0, 0.5], ["Ni", "3a", 0, 0, 0], ["Ni", "6c", 0, 0, 0.2091], ["Ni", "6c", 0, 0, 0.4046], ["O", "9e", 0.1507, 0, 0.5], ["O", "18f", 0.0101, 0.8508, 0.6872], ["O", "18f", 0.0193, 0.1643, 0.1232]], "relaxed_in": "r²SCAN+U (U = 2.4 eV on Ni)", "starting_structure": "a guess, made by putting other elements into another crystal's structure, and relaxing or resizing it with learned potentials"}, "values": {"has_imaginary_modes": false, "highest_frequency_cm-1": 692, "optical_frequencies_at_gamma_cm-1": [81, 81, 84, 103, 105, 105, 110, 119, 119, 133, 133, 145, 154, 160, 160, 160, 164, 168, 168, 181, 181, 187, 187, 198, 198, 199, 211, 213, 213, 231, 253, 273, 273, 298, 312, 312, 325, 331, 365, 365, 390, 390, 405, 405, 415, 415, 422, 426, 428, 428, 442, 442, 450, 450, 476, 499, 501, 501, 511, 569, 576, 576, 591, 591, 603, 623, 625, 625, 637, 637, 649, 649, 655, 658, 680], "highest_longitudinal_frequency_at_gamma_cm-1": 681, "frequencies_at_zone_boundary_cm-1": {"q = (0, 1/2, 1)": [63, 77, 83, 86, 90, 97, 97, 101, 101, 107, 113, 115, 119, 133, 143, 146, 149, 149, 158, 165, 171, 173, 174, 182, 182, 187, 197, 201, 201, 209, 210, 217, 233, 259, 279, 298, 308, 310, 315, 317, 343, 361, 377, 380, 393, 404, 406, 410, 415, 423, 427, 428, 430, 436, 447, 447, 447, 482, 490, 499, 501, 519, 573, 575, 580, 586, 594, 615, 618, 628, 630, 634, 649, 651, 659, 665, 678, 692], "q = (1/2, 0, 1/2)": [65, 74, 77, 77, 84, 99, 106, 109, 110, 113, 117, 122, 126, 135, 139, 142, 149, 151, 155, 158, 170, 172, 172, 179, 180, 185, 188, 199, 201, 210, 224, 225, 237, 259, 259, 281, 316, 325, 334, 338, 340, 356, 360, 381, 388, 395, 401, 406, 411, 418, 424, 429, 434, 445, 450, 452, 467, 470, 498, 500, 502, 513, 576, 578, 580, 589, 590, 611, 618, 620, 633, 634, 644, 654, 661, 671, 679, 679], "q = (0, 0, 3/2)": [78, 86, 86, 89, 89, 98, 108, 110, 110, 116, 117, 117, 130, 130, 139, 139, 143, 143, 144, 155, 164, 166, 166, 180, 191, 191, 194, 194, 203, 209, 223, 229, 229, 251, 261, 261, 314, 335, 335, 340, 350, 361, 361, 393, 393, 396, 404, 404, 409, 409, 425, 425, 440, 440, 446, 446, 466, 468, 493, 500, 500, 510, 574, 575, 575, 586, 586, 614, 615, 615, 644, 650, 650, 661, 669, 671, 671, 683]}, "dispersion_cm-1": {"(ζ, 0, 0)": {"ζ = 0": [0, 0, 0, 81, 84, 85, 103, 105, 106, 110, 119, 122, 133, 133, 145, 154, 160, 160, 162, 164, 168, 169, 181, 185, 187, 197, 198, 199, 211, 213, 213, 231, 253, 253, 273, 277, 298, 311, 312, 325, 331, 365, 366, 391, 391, 405, 407, 415, 415, 422, 426, 428, 428, 442, 442, 450, 451, 476, 499, 501, 501, 511, 569, 576, 577, 591, 592, 603, 623, 625, 628, 637, 645, 649, 655, 658, 680, 681], "ζ = 3/4*": [62, 74, 77, 82, 87, 92, 99, 106, 109, 110, 117, 119, 124, 134, 142, 146, 148, 150, 151, 163, 165, 171, 174, 180, 182, 190, 194, 200, 202, 208, 213, 224, 237, 260, 283, 293, 308, 310, 315, 317, 344, 365, 373, 382, 388, 403, 407, 412, 415, 423, 425, 428, 431, 436, 445, 446, 449, 481, 491, 497, 502, 518, 573, 576, 580, 585, 590, 612, 618, 626, 632, 647, 650, 652, 658, 664, 683, 685], "ζ = 3/2": [63, 77, 83, 86, 90, 97, 97, 101, 101, 107, 113, 115, 119, 133, 143, 146, 149, 149, 158, 165, 171, 173, 174, 182, 182, 187, 197, 201, 201, 209, 210, 217, 233, 259, 279, 298, 308, 310, 315, 317, 343, 361, 377, 380, 393, 404, 406, 410, 415, 423, 427, 428, 430, 436, 447, 447, 447, 482, 490, 499, 501, 519, 573, 575, 580, 586, 594, 615, 618, 628, 630, 634, 649, 651, 659, 665, 678, 692]}, "(ζ, ζ, 0)": {"ζ = 0": [0, 0, 0, 81, 84, 85, 103, 105, 106, 110, 119, 122, 133, 133, 145, 154, 160, 160, 162, 164, 168, 169, 181, 185, 187, 197, 198, 199, 211, 213, 213, 231, 253, 253, 273, 277, 298, 311, 312, 325, 331, 365, 366, 391, 391, 405, 407, 415, 415, 422, 426, 428, 428, 442, 442, 450, 451, 476, 499, 501, 501, 511, 569, 576, 577, 591, 592, 603, 623, 625, 628, 637, 645, 649, 655, 658, 680, 681], "ζ = 1/3*": [51, 69, 80, 84, 93, 95, 96, 103, 106, 109, 118, 119, 123, 135, 138, 146, 148, 149, 158, 159, 166, 173, 177, 179, 184, 186, 198, 199, 204, 212, 214, 236, 236, 259, 278, 290, 306, 313, 314, 317, 339, 363, 374, 382, 390, 404, 407, 411, 415, 424, 426, 427, 431, 438, 444, 448, 450, 486, 487, 499, 501, 517, 570, 575, 584, 585, 592, 613, 617, 624, 629, 637, 650, 650, 661, 663, 676, 691], "ζ = 1/2": [63, 77, 83, 86, 90, 97, 97, 101, 101, 107, 113, 115, 119, 133, 143, 146, 149, 149, 158, 165, 171, 173, 174, 182, 182, 187, 197, 201, 201, 209, 210, 217, 233, 259, 279, 298, 308, 310, 315, 317, 343, 361, 377, 380, 393, 404, 406, 410, 415, 423, 427, 428, 430, 436, 447, 447, 447, 482, 490, 499, 501, 519, 573, 575, 580, 586, 594, 615, 618, 628, 630, 634, 649, 651, 659, 665, 678, 692]}, "(0, 0, ζ)": {"ζ = 0": [0, 0, 0, 81, 81, 89, 103, 105, 105, 119, 119, 120, 133, 133, 145, 154, 160, 160, 160, 167, 168, 168, 181, 181, 187, 187, 198, 198, 199, 213, 213, 230, 246, 253, 273, 273, 311, 311, 316, 325, 331, 365, 365, 390, 390, 405, 405, 415, 415, 424, 426, 428, 428, 442, 442, 450, 450, 499, 501, 501, 505, 511, 576, 576, 591, 591, 600, 623, 623, 625, 625, 637, 637, 649, 649, 658, 680, 680], "ζ = 3/4*": [52, 54, 81, 84, 87, 90, 97, 105, 106, 113, 118, 123, 130, 135, 141, 150, 151, 151, 153, 160, 166, 169, 176, 183, 190, 191, 193, 197, 199, 201, 206, 209, 239, 271, 277, 280, 309, 319, 324, 327, 345, 361, 364, 387, 388, 397, 402, 406, 414, 418, 422, 430, 434, 444, 449, 452, 454, 473, 495, 498, 501, 520, 575, 579, 586, 587, 587, 608, 620, 631, 634, 639, 649, 652, 655, 669, 677, 686], "ζ = 3/2": [78, 86, 86, 89, 89, 98, 108, 110, 110, 116, 117, 117, 130, 130, 139, 139, 143, 143, 144, 155, 164, 166, 166, 180, 191, 191, 194, 194, 203, 209, 223, 229, 229, 251, 261, 261, 314, 335, 335, 340, 350, 361, 361, 393, 393, 396, 404, 404, 409, 409, 425, 425, 440, 440, 446, 446, 466, 468, 493, 500, 500, 510, 574, 575, 575, 586, 586, 614, 615, 615, 644, 650, 650, 661, 669, 671, 671, 683]}}, "density_of_states": {"bin_width_cm-1": 40, "percent_of_modes": [0, 3, 11, 10, 11, 7, 3, 3, 4, 5, 10, 6, 6, 0, 6, 6, 7, 1]}, "mean_frequency_cm-1": 339, "mean_frequency_by_element_cm-1": {"Sr": 134, "Ni": 333, "O": 422}, "debye_temperature_of_the_mean_frequency_K": 649, "widest_gap_cm-1": 49, "branch_groups": [{"branches": 62, "range_cm-1": [0, 520], "kinetic_energy_percent": {"O": 51, "Sr": 29, "Ni": 20}}, {"branches": 16, "range_cm-1": [569, 692], "kinetic_energy_percent": {"O": 83, "Ni": 17}}], "zero_point_energy_meV_per_atom": 63.0, "vibrational_free_energy_meV_per_atom": {"50 K": 63, "100 K": 61, "200 K": 51, "298 K": 33, "600 K": -58, "1000 K": -235}, "vibrational_entropy_J_per_K_mol_atoms": {"50 K": 1.5, "100 K": 5.5, "200 K": 13.8, "298 K": 20.9, "600 K": 36.0, "1000 K": 48.2}, "isochoric_heat_capacity_J_per_K_mol_atoms": {"50 K": 3.4, "100 K": 8.6, "200 K": 15.7, "298 K": 19.5, "600 K": 23.3, "1000 K": 24.3}, "isochoric_specific_heat_at_298_K_J_per_g_K": 0.478, "mean_on_site_force_constant_N_per_m": {"Sr": 108, "Ni": 503, "O": 194}, "rms_displacement_along_one_axis_at_298_K_Å": {"Sr": 0.085, "Ni": 0.066, "O": 0.087}, "rms_displacement_along_one_axis_at_0_K_Å": {"Sr": 0.041, "Ni": 0.036, "O": 0.057}, "rms_displacement_by_axis_at_298_K_Å": {"Sr": {"c": 0.093, "perpendicular to c": 0.081}, "Ni": {"c": 0.063, "perpendicular to c": 0.067}, "O": {"c": 0.084, "perpendicular to c": 0.088}}}, "ground_state": {"method": "r²SCAN+U", "program": "dft", "energy_above_hull_meV_per_atom": 9, "magnetic_order": "ferromagnetic", "kind_of_order_is_decided_in_this_method": false}, "notes_on_the_results": {"notes": ["The zone's boundary is listed only where a wave doubles the cell. The softest mode there has 44% of its kinetic energy on Sr, 30% on Ni and 26% on O, and moves the atoms mostly along c.", "The forces are those of its calculated ferromagnetic order at 0 K.", "The remaining notes are on the crystal's structure and ground state.", "The magnetic order is undecided, since the lowest states are too close to rank with confidence.", "The gap depends on the order: in r²SCAN+U and on the same k-points, another state, with opposed spins and no net moment, has a gap that is 0.07 eV wider."]}, "run_times": {"this_property": ["r²SCAN+U single point, 125 runs (spin-polarised): from 40 s (26 atoms, 128 k-points) to 4.7 min (52 atoms, 64 k-points) on 16 vCPUs (AMD EPYC), summing to 6.4 h.", "PBEsol+U single point, 5 runs (26 atoms, spin-polarised): from 25 s to 73 s (both of those: 32 k-points) on 4 vCPUs (AMD EPYC), summing to 4.3 min.", "PBEsol+U single point (26 atoms, 128 k-points, spin-polarised): 24 s on 16 vCPUs (AMD EPYC).", "PBEsol+U search for the lowest filling of the orbitals (26 atoms, 3×3×3 k-mesh, spin-polarised, light settings): 2.0 min on 4 vCPUs (AMD EPYC).", "PBEsol+U relaxation, 2 runs (26 atoms, spin-polarised): 18 s (54 k-points, 2 steps) and 19 s (32 k-points, 6 steps) on 16 vCPUs (AMD EPYC).", "PBEsol+U single point with band energies, 3 runs (26 atoms, 112 k-points, spin-polarised): from 31 s (bands at 19 k-points) to 62 s (bands at 80 k-points) on 16 vCPUs (AMD EPYC), summing to 2.3 min.", "PBEsol+U DFPT permittivity and Born charges with their ground state (26 atoms, 80 k-points, 96-point k-mesh for the field's response in a reduced basis, spin-polarised): 11 min on 16 vCPUs (AMD EPYC).", "phonopy, phonon spectrum and thermal properties from given force constants (26 atoms): 10 s on 4 vCPUs (Intel Xeon).", "phonopy, phonon density of states from given force constants (26 atoms): 3 s on 4 vCPUs (Intel Xeon).", "phonopy, phonon dispersion from given force constants (26 atoms): 2 s on 4 vCPUs (Intel Xeon).", "Together these used 107 vCPU-hours."]}}